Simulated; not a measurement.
{"formula": "Ni4Ge3Si", "space_group": "P2_1/m", "property": "orbital make-up of the electronic states", "method": {"name": "r²SCAN, with Löwdin's projections of the states", "program": "our DFT code", "known_error": "In our tests on 61 crystals, our DFT code and VASP agreed within 0.05 eV on a centre and 1 point on a share nine times in ten, but another choice of orbitals often changes a share by 10 to 60% of itself, and typically moves a centre by 0.1 eV, or by 0.3 for an early metal's d and 0.7 for a metal's p."}, "notes": ["Our DFT code projects the states on free atoms' orbitals, made orthogonal by Löwdin's method, and our own script averages over energy, so counts and shares are approximate.", "A shell's centre is the mean energy of the middle 80% of its filled states, over all its element's atoms, and its marks are the means around their 10% and 90% points. Its count includes its share of the bonds, so a formally empty shell has one too.", "Energies are from the Fermi level, and states are counted down to −12 eV, or −17 for Ge 4s, Ge 4p and Si 3p. A shell may have gaps between its marks, so its centre is a mean and needn't be a level. Weight in a distant band can pull a mark far out, and the centre too.", "Densities of states are of both spins, and are converged to about 5%, except beside narrow peaks and in dips. Those at the Fermi level are averaged over about 0.1 eV, so beside a steep edge they take in its tail.", "The rest of the states lies in shells that aren't named, such as most elements' outer s, or in no orbital, as between the atoms. Most metals' empty p shells aren't projected on, so their neighbours' counts and shares take in part of that weight."], "values": {"filled_shells": {"Ni 3d": {"electrons_per_atom": 8.9, "centre_eV": -2.69, "lower_mark_eV": -4.3, "upper_mark_eV": -1.5}, "Ge 4s": {"electrons_per_atom": 1.5, "centre_eV": -9.26, "lower_mark_eV": -12.1, "upper_mark_eV": -3.9}, "Ge 4p": {"electrons_per_atom": 2.9, "centre_eV": -4.32, "lower_mark_eV": -8.8, "upper_mark_eV": -1.3}, "Si 3p": {"electrons_per_atom": 2.8, "centre_eV": -4.39, "lower_mark_eV": -8.7, "upper_mark_eV": -1.4}}, "states_at_the_fermi_level_per_eV_per_atom": 0.27, "mean_states_per_eV_per_atom_in_ranges_from_the_fermi_level": {"−1.5 to 0 eV": 0.42, "−0.3 to 0 eV": 0.27, "0 to 0.3 eV": 0.31, "0 to 1.5 eV": 0.36}, "shares_at_the_fermi_level_percent": {"Ni 3d": 52, "Ge 4p": 26, "Si 3p": 8, "Ge 4s": 7, "the rest": 7}, "states_at_the_fermi_level_per_eV_per_atom_of_its_element": {"Ni 3d": 0.28, "Ge 4s": 0.053, "Ge 4p": 0.19, "Si 3p": 0.18}}, "structure": {"cell": {"a": 5.28, "b": 3.406, "c": 11.514, "beta": 90.03}, "sites": [["Ni", "2e", 0.001, 0.25, 0.0984], ["Ni", "2e", 0.482, 0.25, 0.1567], ["Ni", "2e", 0.502, 0.25, 0.6577], ["Ni", "2e", 0.9933, 0.25, 0.5986], ["Ge", "2e", 0.3103, 0.25, 0.4579], ["Ge", "2e", 0.3122, 0.25, 0.9554], ["Ge", "2e", 0.8114, 0.25, 0.2903], ["Si", "2e", 0.8144, 0.25, 0.7921]], "relaxed_in": "r²SCAN", "starting_structure": "an ordered model of a disordered alloy, made by putting other elements into a structure from the Materials Project or the Crystallography Open Database and relaxing it with the learned potential PET-OMat"}, "ground_state": {"method": "r²SCAN", "program": "our DFT code", "energy_above_hull_meV_per_atom": 21, "magnetic_order": "none"}, "notes_on_the_results": {"notes": ["Within 1.5 eV of the Fermi level the density of states, per eV and atom and averaged over about 0.1 eV, is highest (1.01) at the lower end of that range. Within 1.5 eV of the Fermi level it is lowest (0.27) at −0.15 eV."]}, "run_times": {"this_property": ["Our DFT code, r²SCAN single point with density of states (16 atoms, 210 k-points, 1,482-point k-mesh for the density of states): 61 s on 16 vCPUs (AMD EPYC)."]}}